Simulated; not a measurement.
{"formula": "FeNi2Cu", "space_group": "Pmmm", "property": "magnetic ground state among collinear orders", "method": {"name": "r²SCAN", "program": "dft", "known_error": "On metals of V to Ni other than oxides and halides in our tests, it told rightly whether a magnet has a net moment or is an antiferromagnet in 82 of 96, made strong magnets' net moments 14% too large on average, and gave moments to 13 of 22 that have no magnetic order. Its competing phases and elements may have used any of our builds. Put on one zero, their energies agreed within 0.13 meV per atom in nine of ten, but about one magnetic run in fifty ended in another state."}, "notes": ["The moments are spins alone, and a site's is that within a sphere whose radius is about 0.4 of its atom's shortest bond.", "Moments that are too large can reverse the polarisation's sign, as they do in iron.", "r²SCAN puts the magnetic metals Cr, Fe and Co too low in energy beside many of their compounds, so one that has been made can seem unstable, most of all where that element is among its competing phases.", "In our tests r²SCAN made most magnetic metals' net moments too large, a few by over half. A weak moment can be several times too large, and even a large one may not be real."], "caution": "Some of these results are doubtful; see the notes after them.", "structure": {"cell": {"a": 2.549, "b": 3.383, "c": 5.138}, "sites": [["Fe", "1a", 0, 0, 0], ["Ni", "2t", 0.5, 0.5, 0.2499], ["Cu", "1c", 0, 0, 0.5]], "relaxed_in": "r²SCAN", "starting_structure": "a calculated one from the Alexandria database"}, "values": {"magnetic_order": "ferromagnetic", "kind_of_order_is_decided_in_this_method": true, "net_moment_μB_per_formula_unit": 4.25, "magnetisation_T": 1.12, "site_moments_μB": {"Fe": 3.09, "Ni": 0.68, "Cu": 0.03}, "spin_polarisation_at_fermi_level_percent": -48, "list_of_orders": [{"order": "parallel spins", "energy_meV_per_magnetic_atom": 0}, {"order": "spins opposed in none of the Fe–Fe pairs at 2.53 Å, none at 3.41 Å and half at 5.13 Å", "energy_meV_per_magnetic_atom": 16.3}, {"order": "spins opposed in none of the Fe–Fe pairs at 2.53 Å, none at 3.41 Å and all at 5.13 Å", "energy_meV_per_magnetic_atom": 34}, {"order": "spins opposed in half of the Fe–Fe pairs at 2.53 Å, none at 3.41 Å and none at 5.13 Å", "energy_meV_per_magnetic_atom": 71}, {"order": "spins opposed in all of the Fe–Fe pairs at 2.53 Å, none at 3.41 Å and none at 5.13 Å", "energy_meV_per_magnetic_atom": 99}]}, "ground_state": {"method": "r²SCAN", "program": "dft", "energy_above_hull_meV_per_atom": 51}, "notes_on_the_results": {"notes": ["By their coarse meshes of k-points, the list's energies can be several meV off.", "The polarisation is averaged over about 0.1 eV, and is negative since it favours the minority spin.", "This is the lowest state found from 13 collinear starts. The list's distances and energies, per Fe or Ni atom, are from rougher runs with fewer k-points, on the structure relaxed from parallel spins. With the two compared states relaxed and with the full k-points, the best other state of short period (spins opposed in none of the pairs at 2.53 Å, none at 3.41 Å and all at 5.13 Å) lies 25 meV per Fe or Ni atom higher. An order that turns over less often, as with two layers up and two down, or unevenly, as with one spin in four, lies closer to parallel spins, at +13.5 meV per Fe or Ni atom with the full k-points, but isn't counted as the best other state. The list leaves out further states, from +109 up.", "The best other state, which lay at +34 meV per Fe or Ni atom in the rougher runs, has relaxed into a structure that differs from the ground state's by a strain of up to 5.0% and shifts of up to 0.02 Å. A start with parallel spins that is relaxed from there reaches no clearly lower form."]}}